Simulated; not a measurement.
{"formula": "BaMgF4", "space_group": "Cmc2_1", "property": "Seebeck coefficient against doping and temperature", "of": {"carriers": "electrons"}, "method": {"name": "Boltzmann equation at a constant relaxation time, on r²SCAN's bands with spin–orbit coupling", "program": "The DFT code and BoltzTraP2 26.3.1"}, "notes": ["BoltzTraP2 interpolated the bands from 104 k-points that symmetry leaves distinct, and misses further points near the edges by about 3 meV.", "Each mass is that of one parabolic band with as many electrons and the same conductivity or Seebeck coefficient.", "The values without an axis are for grains of all orientations side by side.", "While one sign of carrier conducts, the coefficient depends on how the relaxation time changes with energy, and not on its length. The second set of values has scattering in proportion to the density of states, which in doped crystals missed measurements by more, nearly always falling short, and sometimes had the wrong sign.", "The highest power factor is sought among the dopings of 10¹⁷ to 10²¹ per cm³ that give the coefficient the carriers' own sign, and leave the Fermi level within 0.5 eV of the gap.", "Doping only moves the Fermi level in the static crystal's bands, which is crude at 10²¹ per cm³. Phonon drag and polarons are left out, and whether the crystal can be so doped or so heated isn't calculated.", "The remaining notes are on the crystal's structure and ground state.", "The gap of a halide in r²SCAN is typically 25 to 35% too narrow, by our tests."], "caution": "Some of these results are doubtful; see the notes after them.", "structure": {"cell": {"a": 4.124, "b": 14.477, "c": 5.819}, "sites": [["Ba", "4a", 0, 0.148, 0], ["Mg", "4a", 0, 0.4141, 0.0366], ["F", "4a", 0, 0.079, 0.5453], ["F", "4a", 0, 0.3039, 0.2337], ["F", "4a", 0, 0.333, 0.772], ["F", "4a", 0, 0.4753, 0.3462]], "relaxed_in": "r²SCAN", "starting_structure": "a measured one from the Crystallography Open Database"}, "values": {"net_doping_per_cm3": [1e+18, 1e+19, 1e+20, 1e+21], "seebeck_coefficient_microvolt_per_K": {"300 K": [-414, -223, -74, null], "600 K": [-504, -309, -132, null], "900 K": [-558, -361, -175, null]}, "seebeck_coefficient_with_scattering_by_density_of_states_microvolt_per_K": {"300 K": [-365, -179, -48, null], "600 K": [-455, -261, -94, null], "900 K": [-507, -311, -130, null]}, "seebeck_coefficient_by_axis_microvolt_per_K": {"a": {"300 K": [-414, -222, -73, null], "600 K": [-504, -308, -131, null], "900 K": [-556, -359, -174, null]}, "b": {"300 K": [-415, -223, -74, null], "600 K": [-505, -309, -133, null], "900 K": [-559, -362, -176, null]}, "c": {"300 K": [-414, -223, -74, null], "600 K": [-504, -309, -132, null], "900 K": [-558, -361, -175, null]}}, "conductivity_over_relaxation_time_1e18_per_ohm_m_s": {"300 K": [0.051, 0.51, 4.9, null], "600 K": [0.05, 0.5, 4.8, null], "900 K": [0.048, 0.48, 4.7, null]}, "conductivity_over_relaxation_time_by_axis_1e18_per_ohm_m_s": {"a": {"300 K": [0.047, 0.47, 4.5, null], "600 K": [0.045, 0.45, 4.4, null], "900 K": [0.044, 0.44, 4.2, null]}, "b": {"300 K": [0.056, 0.56, 5.4, null], "600 K": [0.054, 0.54, 5.3, null], "900 K": [0.053, 0.53, 5.2, null]}, "c": {"300 K": [0.051, 0.51, 4.9, null], "600 K": [0.05, 0.49, 4.8, null], "900 K": [0.048, 0.48, 4.7, null]}}, "fermi_level_above_the_conduction_band_bottom_eV": {"300 K": [-0.06, 0.01, 0.14, null], "600 K": [-0.17, -0.05, 0.12, null], "900 K": [-0.31, -0.13, 0.09, null]}, "conductivity_mass_in_electron_masses": {"300 K": [0.55, 0.55, 0.57, null], "600 K": [0.57, 0.57, 0.59, null], "900 K": [0.58, 0.59, 0.6, null]}, "seebeck_mass_in_electron_masses": {"300 K": [0.54, 0.54, 0.55, null], "600 K": [0.54, 0.55, 0.55, null], "900 K": [0.55, 0.55, 0.55, null]}, "highest_power_factor_over_relaxation_time_1e10_W_per_m_K2_s": {"300 K": 3.1, "600 K": 8.4, "900 K": 15}, "doping_at_that_power_factor_per_cm3": {"300 K": 4e+19, "600 K": 1e+20, "900 K": 2e+20}, "seebeck_coefficient_at_that_power_factor_microvolt_per_K": {"300 K": -130, "600 K": -135, "900 K": -138}, "gap_of_these_bands_eV": 7.99}, "ground_state": {"method": "r²SCAN", "program": "dft", "energy_above_hull_meV_per_atom": 4, "magnetic_order": "none"}, "notes_on_the_results": {"notes": ["The bands have a gap of 7.99 eV, against a gap of 8.00 eV without spin–orbit coupling.", "Within 0.3 eV of their bottom, the conduction bands have minima at Γ (one valley).", "A null Seebeck coefficient at one doping is where the Fermi level would lie over 0.5 eV beyond the gap, which wasn't calculated."], "on_the_method": {"known_error": "In our only tests with gaps over 1 eV in r²SCAN, on three oxides and TiCoSb, whose gaps reach 2.2 eV, it fell short of all 14 measured coefficients, typically by a third."}}, "run_times": {"this_property": ["r²SCAN+SOC single point with band energies, 3 runs (12 atoms, 48 k-points): from 15 s (bands at 27 k-points) to 23 s (bands at 63 k-points) on 16 vCPUs (AMD EPYC), summing to 56 s.", "BoltzTraP2, band interpolation and Boltzmann transport (12 atoms, 34 bands, 104 irreducible k-points): 19 s on 4 vCPUs (AMD EPYC).", "BoltzTraP2, band interpolation and search for valleys (12 atoms, 34 bands, 104 irreducible k-points): 6 s on 4 vCPUs (AMD EPYC).", "Together these used 17 vCPU-minutes."]}}